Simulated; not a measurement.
{"film": "amorphous Al–Sn–Zn oxide (Al:Sn:Zn = 1:2:4)", "atoms_in_a_cell": {"Al": 10, "Sn": 20, "Zn": 40, "O": 95}, "method": "Plane-wave PAW calculations in our DFT code, on periodic amorphous cells of 52 to 72 metal atoms, which a learned potential quenched and r²SCAN relaxed. The other methods are single points there, and the nuclei are at rest. DD-PBE0 has 1/ε∞ of exact exchange, and HISS is a double range-separated hybrid. DD-RSH-CAM has Thomas and Fermi's range here, counting any filled outer d shells, which isn't fitted to ε(q) as the published method's is. In the gaps that share is 0.287 and that range 1.28 Å⁻¹, while for ε∞ DD-PBE0's share is 1.11 over r²SCAN's ε∞ of the cell. The structures are from the one k-point (¼, ¼, ¼), and the levels and masses from a 2×2×2 mesh that includes Γ. Permittivities are by perturbation theory, with the field on a shifted 2×2×2 mesh in r²SCAN, and at that one k-point in DD-PBE0, which lowered a hybrid's ε∞ by 1% in a cell of InGaZnO₄. The middle of the smooth cutoff is at 540 eV, or 510 in the hybrids and 570 in TASK, and the ageing's trials were at 330.", "film's_making": "The film is modelled by 6 cubic and periodic cells of 165 atoms, with no surface and no hydrogen of their own. They're fully oxidised (Al at +3, Sn at +4, Zn at +2), so no cation dopes them, and they have no carriers. A learned potential cooled each from a melt, at 30 K/ps from 1,900 to 700 K, at no pressure. Its cations began mixed at random, and cells so small can't show whether they would separate. r²SCAN relaxed the cells to zero pressure, though a cube keeps a shear stress, mostly of 1 to 2 GPa, and aged them: it put a vacancy (neutral, and +2) or a proton at each O, or a hydride beside each metal atom, relaxed, undid that and relaxed again, and kept forms that were over 0.04 eV lower with no O–O or metal–metal bond. A wider search can still find lower ones. A sputtered or ALD film isn't made so, and its structure may differ.", "definitions": "The gap is from the highest filled level to the lowest empty one. The former is a localised tail state, so it isn't a Tauc gap. An edge's zero is the electrostatic potential within 0.5 Å of the O nuclei, less the free atom's, as a mean. It depends on the PAW datasets, so only changes between films in one method mean anything. Those aren't band offsets, since the zero moves with O's neighbours, as a core level does. The mass is the mean of three at the conduction band's minimum, with no carriers. The ions' part is harmonic and at fixed strain, and one soft mode can raise it greatly, so a film's is its cells' median. A metal atom is bonded to each O within 2.35 Å for Al, 2.6 Å for Sn and 2.5 Å for Zn. The number of atoms that a state is spread over is the inverse of the sum of their shares' squares. Bragg strength is the mean of the three largest |⟨exp(ik·r)⟩|², and crystal-like atoms are counted by Steinhardt's q₆, each for the more ordered of the cations and the anions. A cell that passed 0.35 or 25% was dropped.", "known_errors": "The following tests are of the same methods in amorphous In–Ga–Zn oxides, and not in this film. In one cell of InGaZnO₄, Γ alone gave gaps within 0.05 eV (1.1%) of this mesh's in r²SCAN, TASK, HSE06, PBE0, DD-RSH-CAM and G₀W₀, and finer meshes raised r²SCAN's ε∞ by 0.4%. G₀W₀'s gap there, at Γ, was 21% wider from HSE06 than from r²SCAN. Before any ageing, eight cells of InGaZnO₄ that were three times as large had mean gaps at Γ 11 ± 4% narrower in r²SCAN and 7 ± 2% in HSE06 than eight of 168 atoms (with standard errors). So the gap isn't converged in size, probably since a larger cell holds a deeper tail state. In r²SCAN those cells were 1.3 ± 0.8% denser, and their mean bonds 0.1 to 0.2% longer. For ten cells drawn at random across the films, r²SCAN in VASP (at 600 eV, with its own PAW datasets) gave gaps at Γ 1.2 to 2.7% narrower than our DFT code's, and pressures of 0.8 to 1.1 GPa, which our DFT code's stiffnesses turn into 0.8 to 1.2% more volume. With harder datasets, at 750 eV and Γ alone, one of them had −0.6 GPa.", "lab_check": "Measured amorphous oxides with Sn, Si or Mg were compared with the nearest of our films, or with a mean of two. Films with W, Al, Hf or any other added cation weren't checked, nor were any masses, edges or permittivities. Four densities, of In–Si and In–Sn oxides, were 7.2% off in r²SCAN (root mean square), and their changes by 60% of the measured ones, which misses our bars of 5 and 50%. In–Si's three were 5 to 9% too high and In–Sn's 4% too low, but they were measured in different ways. With no bar set, ours were 16 and 21% denser than an ALD Sn–Zn oxide and SnO₂ from solution. The peaks of nine In–O, Sn–O and Zn–O bond lengths were 0.8% off (root mean square), within our bar of 2%. Against six measured gaps of oxides with Sn or Mg, HSE06's were 17 to 45% too narrow (31% on average), which misses our bar of 15%, r²SCAN's 63% and TASK's 36%, while DD-RSH-CAM's were on average 18% too wide. HISS's and DD-PBE0's were 12 and 15% off, either way (root mean squares). No method gave the changes from film to film better than guessing none, though the papers' ways of reading a gap differ by about as much as their films do. A measured gap is an extrapolated onset, which leaves out the tail states that set these.", "cell": 4, "structure_in_r²SCAN": {"cube's_side_Å": 12.5944, "positions_Å": ["Al 0.266 3.033 9.339", "Al 10.977 8.887 4.588", "Al 0.702 5.473 7.139", "Al 9.249 9.477 2.640", "Al 10.868 10.301 9.441", "Al 5.545 1.978 10.928", "Al 6.711 0.091 0.527", "Al 5.755 8.165 6.172", "Al 8.628 5.427 9.154", "Al 3.621 4.008 12.056", "Sn 10.860 0.637 7.537", "Sn 8.247 0.091 9.979", "Sn 1.128 8.752 5.997", "Sn 7.224 10.063 10.698", "Sn 2.492 0.803 10.546", "Sn 6.298 3.875 4.613", "Sn 11.231 12.141 2.370", "Sn 2.724 3.981 5.581", "Sn 9.513 1.903 0.590", "Sn 11.308 7.034 1.351", "Sn 1.795 9.994 9.220", "Sn 5.032 7.399 12.580", "Sn 11.007 7.227 7.660", "Sn 9.860 2.577 4.216", "Sn 8.563 6.344 5.610", "Sn 4.769 8.454 8.850", "Sn 12.365 11.632 5.322", "Sn 2.804 6.758 10.852", "Sn 4.722 1.876 7.111", "Sn 12.340 5.450 10.733", "Zn 0.927 6.522 3.661", "Zn 6.240 5.349 10.861", "Zn 8.557 5.043 2.652", "Zn 3.795 6.647 4.265", "Zn 9.511 5.164 12.254", "Zn 3.210 11.193 6.122", "Zn 5.655 5.241 7.571", "Zn 2.978 3.966 8.917", "Zn 8.180 8.486 7.985", "Zn 10.135 2.704 10.266", "Zn 9.992 10.032 12.466", "Zn 1.701 0.862 7.619", "Zn 8.056 1.227 6.399", "Zn 7.430 0.871 3.421", "Zn 1.836 11.605 2.939", "Zn 4.787 11.885 8.984", "Zn 6.562 7.658 3.111", "Zn 0.626 2.338 12.490", "Zn 11.666 3.997 1.993", "Zn 0.011 8.866 11.393", "Zn 3.664 10.204 11.690", "Zn 2.450 7.904 1.512", "Zn 5.755 2.877 1.581", "Zn 7.372 3.022 8.796", "Zn 3.570 1.153 0.732", "Zn 0.428 9.446 2.601", "Zn 3.888 1.845 3.639", "Zn 1.142 11.523 12.444", "Zn 11.554 5.034 4.768", "Zn 9.819 7.720 10.658", "Zn 9.049 11.519 4.892", "Zn 8.083 7.503 0.449", "Zn 4.820 12.074 3.018", "Zn 11.491 12.536 10.872", "Zn 5.918 11.273 6.031", "Zn 6.159 9.751 1.294", "Zn 0.698 2.146 3.359", "Zn 10.468 3.685 7.345", "Zn 2.504 4.337 2.166", "Zn 3.732 9.326 3.961", "O 0.334 11.270 1.523", "O 10.483 11.970 6.037", "O 12.470 9.363 9.255", "O 5.070 7.069 7.403", "O 7.774 8.837 1.944", "O 11.038 6.456 9.588", "O 3.091 0.410 2.489", "O 4.854 6.974 10.433", "O 9.579 4.702 4.725", "O 7.171 1.802 10.316", "O 0.868 6.998 11.161", "O 11.385 11.945 8.955", "O 1.784 2.217 9.148", "O 9.052 10.801 9.826", "O 2.579 4.734 10.618", "O 7.871 1.149 1.343", "O 0.409 4.728 8.878", "O 3.907 3.390 1.201", "O 0.804 3.217 1.578", "O 9.253 3.359 11.911", "O 0.125 8.167 4.289", "O 8.959 0.784 8.231", "O 2.765 2.105 6.502", "O 4.479 12.444 7.089", "O 2.765 8.046 5.180", "O 0.064 0.362 3.656", "O 2.501 9.666 2.515", "O 5.617 1.354 2.852", "O 2.173 9.948 7.260", "O 7.850 2.428 4.598", "O 7.830 6.471 3.776", "O 7.541 11.814 11.844", "O 6.689 4.172 2.689", "O 2.740 8.017 9.226", "O 11.493 5.214 6.830", "O 4.538 11.021 4.587", "O 3.680 5.790 12.563", "O 4.387 4.934 4.901", "O 6.649 1.929 7.438", "O 2.671 2.346 11.890", "O 5.665 9.453 11.961", "O 1.021 5.179 5.268", "O 6.915 4.958 9.093", "O 2.383 4.903 7.316", "O 2.591 6.226 2.721", "O 6.644 6.291 12.547", "O 9.332 6.233 1.251", "O 1.596 10.062 11.243", "O 9.796 10.846 1.615", "O 5.495 1.277 12.569", "O 9.810 0.934 11.131", "O 1.660 11.035 4.908", "O 0.495 7.973 1.347", "O 2.102 12.097 9.033", "O 0.608 0.637 11.456", "O 7.504 8.000 6.255", "O 5.256 8.007 4.505", "O 5.011 2.442 5.191", "O 11.944 9.721 6.126", "O 6.059 11.549 1.675", "O 7.013 4.985 6.100", "O 5.125 8.124 1.840", "O 10.010 2.144 6.235", "O 11.483 2.291 8.593", "O 11.531 5.389 0.004", "O 3.111 12.128 12.082", "O 5.299 9.655 7.011", "O 9.740 3.314 2.167", "O 9.042 6.375 7.713", "O 8.713 6.102 10.750", "O 0.422 7.256 7.242", "O 2.394 3.070 3.811", "O 6.778 8.661 9.299", "O 10.017 8.763 8.652", "O 3.227 8.294 12.299", "O 11.235 1.038 0.992", "O 7.340 12.315 5.249", "O 10.556 8.306 2.758", "O 9.273 9.732 4.368", "O 10.336 7.502 5.699", "O 11.758 3.152 4.032", "O 10.945 8.159 12.257", "O 12.241 3.369 10.970", "O 4.008 10.206 9.654", "O 4.649 3.637 8.053", "O 9.688 0.570 3.512", "O 6.607 11.561 9.415", "O 8.510 8.899 11.727", "O 9.275 3.806 8.892", "O 11.641 10.565 3.706", "O 11.878 5.731 2.841", "O 5.177 3.678 11.229", "O 11.309 10.617 11.243", "O 4.403 1.126 9.822", "O 0.137 0.514 6.652"], "greatest_shear_stress_from_being_held_cubic_GPa": 2.0}, "network_in_r²SCAN": {"percent_of_atoms_by_their_number_of_bonds": {"Al": {"4": 60, "5": 30, "6": 10}, "Sn": {"5": 25, "6": 75}, "Zn": {"4": 70, "5": 30}, "O": {"2": 1, "3": 48, "4": 51}}, "bonds'_quartiles_Å": {"Al–O": [1.762, 1.786, 1.888], "Sn–O": [2.027, 2.069, 2.12], "Zn–O": [1.952, 2.003, 2.076]}, "percent_of_linked_polyhedra_that_share": {"a corner": 81, "an edge": 18, "a face": 1}, "radius_of_a_cell's_widest_void_to_the_nuclei_Å": 2.5, "Bragg_strength": 0.15, "percent_of_crystal-like_atoms": 2, "mean_Bader_charges_e": {"Al": 2.58, "Sn": 2.54, "Zn": 1.32, "O": -1.36}}, "edge_states_in_HSE06": {"highest_filled": {"atoms_that_it_is_spread_over": 10, "percent_on": {"Al": 0, "Sn": 1, "Zn": 11, "O": 88}}, "lowest_empty": {"atoms_that_it_is_spread_over": 138, "percent_on": {"Al": 3, "Sn": 19, "Zn": 26, "O": 52}}}, "warnings_on_these_values": ["permittivities: soft_polar_mode", "DD-PBE0's ε∞: coarse_field_mesh"], "values": {"gap, in eV": {"r²SCAN": 1.6, "TASK": 2.54, "HSE06": 2.72, "HISS": 3.67, "DD-PBE0": 3.79, "DD-RSH-CAM": 4.59}, "valence edge against a reference at the O atoms, in eV": {"r²SCAN": -10.16, "TASK": -10.68, "HSE06": -10.98, "HISS": -12.02, "DD-PBE0": -11.67, "DD-RSH-CAM": -12.46}, "conduction edge against a reference at the O atoms, in eV": {"r²SCAN": -8.56, "TASK": -8.14, "HSE06": -8.26, "HISS": -8.35, "DD-PBE0": -7.88, "DD-RSH-CAM": -7.88}, "electron's effective mass, in m₀": {"r²SCAN": 0.263, "TASK": 0.322, "HSE06": 0.284}, "optical permittivity ε∞": {"r²SCAN": 3.94, "DD-PBE0": 3.53}, "ions' part of the static permittivity": {"r²SCAN": 9.7}, "density, in g/cm³": {"r²SCAN": 5.63}, "mean Al–O bond, in Å": {"r²SCAN": 1.823}, "mean Sn–O bond, in Å": {"r²SCAN": 2.08}, "mean Zn–O bond, in Å": {"r²SCAN": 2.025}, "mean number of bonds of Al": {"r²SCAN": 4.5}, "mean number of bonds of Sn": {"r²SCAN": 5.75}, "mean number of bonds of Zn": {"r²SCAN": 4.3}, "mean number of bonds of O": {"r²SCAN": 3.49}}, "ageing_in_r²SCAN": {"trials": 1186, "distinct_lower_forms_found,_summed_over_their_rounds": 13, "lower_forms_taken": 4, "each_cell's_fall_in_energy_eV": [1.25], "like_trials_afterwards_at_random_sites": 24, "falls_of_over_0.04_eV_in_those": []}, "note_on_the_runs": "A run of the ageing, or of its test, holds up to about 50 relaxations, of which only the longest gives the steps and atoms below. A figure in a warning there is one run's.", "run_times": ["anneals by molecular dynamics, and relaxations with a learned potential, and not DFT, 3 runs (165 atoms): 97 to 945 s each on one shared H100.", "r²SCAN relaxation of the atoms and the volume, in our DFT code, 4 runs (165 atoms): 31 to 50 s each on 16 vCPUs (AMD EPYC).", "rough r²SCAN relaxations that age the cell, in our DFT code, 397 runs (164 to 166 atoms): 133 to 1,987 s each on 8 vCPUs (AMD EPYC, Intel Xeon).", "r²SCAN relaxations of the ageing's lower forms, in our DFT code, 3 runs (165 atoms): 31 to 288 s each on 16 vCPUs (AMD EPYC).", "permittivities by perturbation theory, in r²SCAN and then DD-PBE0, in our DFT code (165 atoms): 74 s on one H100.", "single points in r²SCAN, TASK, HSE06, HISS, DD-PBE0, DD-RSH-CAM, with the search for lower states, in our DFT code (165 atoms): 165 s on one H100.", "effective masses by perturbation theory, in r²SCAN, TASK and HSE06, in our DFT code (165 atoms): 22 s on one H100.", "r²SCAN relaxations that test the cell's ageing, in our DFT code (164 atoms): 4,080 s on 16 vCPUs (AMD EPYC)."]}